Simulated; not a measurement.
{"reaction": "WOBr4 → WOBr3 + Br", "what": "Loss of Br from tetrabromooxotungsten as a radical, in the gas", "about": "Each species is calculated as one uncharged molecule in vacuum, in its lowest form found, whatever its form in a real solid, liquid or vapour. Molecules are chosen to fill series, and some have never been made.", "series": ["Loss of X from W(O)X4 as a radical, in the gas"], "method": {"program": "The DFT code, in Gaussian basis sets, with all electrons and scalar relativity (X2C).", "structures": "Shapes, conformers and spins were searched with the learned potential OrbMol-v2. The lowest few of each spin were then relaxed in PBE0-D3(BJ), which also gave the harmonic vibrations. That used x2c-TZVPPall on C and H, and the energies' basis on other atoms.", "energies": "Single points on those structures, each with a search for lower electronic states, in x2c-TZVPPall (quadruple zeta from K on) with added diffuse functions, and with no counterpoise correction. Open shells are unrestricted, and so is a singlet where that lowers it. Each species has the spin that is lowest in ωB97M-V, which is the main method. ωB97M(2) is a double hybrid. Its second-order term can fail badly for a partly filled d shell, above all in the first row.", "CCSD(T)": "On restricted Hartree–Fock orbitals, in x2c-TZVPPall, plus MP2's change on going to x2c-QZVPPall with added diffuse functions. Hf to Hg instead have cc-pwCVTZ-PP and cc-pwCVQZ-PP, with core potentials. The valence is correlated, with any shells just under it, and the rest is frozen. It isn't extrapolated to a complete basis.", "thermal_terms": "An ideal gas at 1 bar, of rigid rotors with PBE0-D3(BJ)'s unscaled harmonic vibrations. The entropy of modes under about 100 cm⁻¹ is damped by Grimme's formula. Only one conformer counts, so entropies and free energies of floppy molecules are rough. All the methods share these terms, and the spin–orbit shift.", "charges_and_bond_orders": "Intrinsic charges and spin populations come from the DFT code's own form of intrinsic atomic orbitals, and bond orders are Wiberg–Mayer indices in similar orbitals.", "spin_orbit_coupling": "Its shift is that of self-consistent two-component PBE0, in a triple-zeta basis with spin–orbit core potentials on heavy atoms. A light degenerate radical has its first-order lowering instead, and a free F, Cl or Br atom has its hydride's shift plus that lowering (an atom's from the DFT code's built-in PBE atom)."}, "check_against_measurements": "On 30 measured transition metals' bond enthalpies (nearly all to F, Cl or methyl, and none of them to Zr or Hf), ωB97M-V is off by a mean of 18 kJ/mol (4.8%), and passes the marks that were set beforehand. Its changes between like molecules are 23% off, and 47 of the 49 clear ones have the right sign. The other methods' mean errors are PBE0-D3(BJ) 3.7%, r²SCAN-D4 6.2%, ωB97M(2) 5.3%, CCSD(T) 3.8% on 25. CCSD(T)'s leaves out 1 case with a free Cu atom or opposed spins, withheld by a rule made after this check showed that such values can be far off.", "check_of_the_search": "Of 139 random reactions that were searched again, with 2.5 times the effort and other random starts, 0 of 263 species and 2 of 32 saddles came out over 4 kJ/mol lower. The largest fall in a barrier was 41 kJ/mol (13%). The reaction enthalpies moved by a mean of 0.1 kJ/mol (0.04%). That leaves out 1 whose repeat hadn't ended.", "products_less_reactants": {"enthalpy_at_298_K_kJ_per_mol": {"ωB97M-V": 178.0, "PBE0-D3(BJ)": 208.7, "r²SCAN-D4": 225.9, "ωB97M(2)": 208.7, "CCSD(T)": 201.2}, "agreement": "The 5 values agree on its sign. They span 48 kJ/mol, or 27% of ωB97M-V's.", "its_parts_kJ_per_mol": {"ωB97M-V electronic energy": 197.0, "spin–orbit shift": -17.1, "PBE0-D3(BJ) zero-point energy": -3.7, "heating to 298 K": 1.8}, "PBE0-D3(BJ)_entropy_at_298_K_J_per_mol_K": 158, "ωB97M-V_Gibbs_energy_at_1_bar_kJ_per_mol": {"298 K": 131, "500 K": 99, "700 K": 69}, "D3(BJ)_dispersion's_part_of_PBE0's_value_kJ_per_mol": 11.4}, "the_broken_bond_in_PBE0-D3(BJ)": {"ligand": "Br", "distances_Å": {"W–Br": 2.441}, "bond_order": 0.91, "relaxed_force_constant_N_per_m": 182, "ligand's_intrinsic_charge_e": -0.25, "ligand's_Bader_charge_e": -0.42, "electronic_energy_to_part_the_unrelaxed_fragments_kJ_per_mol": 309, "their_relaxation_afterwards_kJ_per_mol": {"the rest": -82, "the ligand": 0}}, "ceilings_on_the_rate": {"method": "A rough ceiling, as no path was searched: the equilibrium constant, times the rate at which the two products would rejoin if every collision of hard spheres 5 Å across did so, and at most kT/h. A barrier to rejoining, a change of spin or the need to line up makes the real rate lower, perhaps by powers of ten. It's the forward rate alone, in the high-pressure limit, so a small molecule at a reactor's pressure can be far slower, and a surface far faster. The rates aren't checked against measurements, and an error of 10 kJ/mol changes one 8-fold at 300 °C. The methods share their entropies, whose error can be tenfold too, and isn't in the spread.", "200 °C": {"log10_of_the_rate_per_s": {"ωB97M-V": -1.8, "PBE0-D3(BJ)": -5.2, "r²SCAN-D4": -7.1, "ωB97M(2)": -5.2, "CCSD(T)": -4.3}, "spread_across_methods_in_powers_of_ten": 5.3, "in_ωB97M-V": {"set_by": "the products' parting", "ΔH_kJ_per_mol": 178, "log10_of_the_prefactor_of_exp(−ΔH/RT)_per_s": 17.8}}, "300 °C": {"log10_of_the_rate_per_s": {"ωB97M-V": 1.6, "PBE0-D3(BJ)": -1.2, "r²SCAN-D4": -2.8, "ωB97M(2)": -1.2, "CCSD(T)": -0.5}, "spread_across_methods_in_powers_of_ten": 4.4, "in_ωB97M-V": {"set_by": "the products' parting", "ΔH_kJ_per_mol": 177, "log10_of_the_prefactor_of_exp(−ΔH/RT)_per_s": 17.7}}, "400 °C": {"log10_of_the_rate_per_s": {"ωB97M-V": 3.9, "PBE0-D3(BJ)": 1.6, "r²SCAN-D4": 0.2, "ωB97M(2)": 1.6, "CCSD(T)": 2.2}, "spread_across_methods_in_powers_of_ten": 3.7, "in_ωB97M-V": {"set_by": "the products' parting", "ΔH_kJ_per_mol": 177, "log10_of_the_prefactor_of_exp(−ΔH/RT)_per_s": 17.7}}}, "species": [{"species": "WOBr4", "name": "tetrabromooxotungsten", "formula": "Br4OW", "spin": "singlet", "starts_relaxed": {"by the learned potential": 16, "by DFT, until clearly higher": 3}, "in_PBE0-D3(BJ)": {"bonds_to_the_centre": [{"ligand": "O", "count": 1, "distances_Å": {"W–O": 1.661}, "bond_order": 1.99, "relaxed_force_constant_N_per_m": 1012, "ligand's_intrinsic_charge_e": -0.4}, {"ligand": "Br", "count": 4, "distances_Å": {"W–Br": 2.441}, "bond_order": 0.91, "relaxed_force_constant_N_per_m": 182, "ligand's_intrinsic_charge_e": -0.25}], "angles_degrees": {"Br–W–Br": [87, 153], "Br–W–O": [104]}, "centre's_charge_e": {"intrinsic": 1.38, "Bader": 2.41}, "dipole_moment_D": 0.7, "highest_filled_level_eV": -8.02, "orbital_gap_eV": 3.07, "zero_point_energy_kJ_per_mol": 18.1, "entropy_at_298_K_J_per_mol_K": 426, "strongest_harmonic_infrared_bands_[cm⁻¹,km/mol]": [[233, 17], [254, 1], [276, 177], [1087, 81]], "atoms_Å": "W 0.000 0.000 0.000; O -0.676 -0.712 1.339; Br -1.926 0.568 -1.387; Br 0.376 -1.869 -1.523; Br 2.396 -0.070 0.460; Br 0.097 2.366 0.592"}}, {"species": "WOBr3", "name": "tribromooxotungsten", "formula": "Br3OW", "spin": "doublet", "⟨S²⟩_in_ωB97M-V": 0.755, "starts_relaxed": {"by the learned potential": 16, "by DFT, until clearly higher": 5}, "in_PBE0-D3(BJ)": {"bonds_to_the_centre": [{"ligand": "O", "count": 1, "distances_Å": {"W–O": 1.669}, "bond_order": 1.98, "relaxed_force_constant_N_per_m": 971, "ligand's_intrinsic_charge_e": -0.47}, {"ligand": "Br", "count": 2, "distances_Å": {"W–Br": 2.399}, "bond_order": 1.0, "relaxed_force_constant_N_per_m": 242, "ligand's_intrinsic_charge_e": -0.26}, {"ligand": "Br", "count": 1, "distances_Å": {"W–Br": 2.389}, "bond_order": 0.97, "relaxed_force_constant_N_per_m": 242, "ligand's_intrinsic_charge_e": -0.28}], "angles_degrees": {"Br–W–Br": [98, 113], "Br–W–O": [108, 117]}, "centre's_charge_e": {"intrinsic": 1.27, "Bader": 2.15}, "centre's_intrinsic_spin_population": 0.85, "dipole_moment_D": 1.37, "highest_filled_level_eV": -6.38, "orbital_gap_eV": 2.66, "zero_point_energy_kJ_per_mol": 14.5, "entropy_at_298_K_J_per_mol_K": 409, "strongest_harmonic_infrared_bands_[cm⁻¹,km/mol]": [[121, 14], [260, 4], [275, 36], [305, 48], [1068, 135]], "atoms_Å": "W 0.000 0.000 0.000; O 0.225 -1.488 -0.722; Br -2.363 0.343 0.234; Br 0.425 1.681 -1.658; Br 1.190 0.399 2.033"}}, {"species": "Br", "name": "bromine atom", "formula": "Br", "smiles": "[Br]", "spin": "doublet", "⟨S²⟩_in_ωB97M-V": 0.752}], "run_times": ["search over shapes, conformers and spins, with the learned potential OrbMol-v2, 2 runs (5 to 6 atoms): 21 to 26 s each on 4 vCPUs (AMD EPYC).", "PBE0-D3(BJ) relaxations and vibrations, in the DFT code, 2 runs (5 to 6 atoms): 614 to 1,603 s each on 8 vCPUs (AMD EPYC).", "single points in four functionals, with PBE0's charges and bond orders, in the DFT code, 2 runs (5 to 6 atoms): 115 to 159 s each on 8 vCPUs (AMD EPYC).", "PBE0-D3(BJ) relaxations and vibrations, in the DFT code (1 atoms): 7 s on 4 vCPUs (Intel Xeon).", "single points in four functionals, with PBE0's charges and bond orders, in the DFT code (1 atoms): 12 s on 4 vCPUs (Intel Xeon).", "PBE0 single points without and with spin–orbit coupling, in the DFT code, 3 runs (2 to 6 atoms): 3 to 74 s each on 4 vCPUs (AMD EPYC).", "CCSD(T) in a triple-zeta basis, and MP2 in a quadruple-zeta one, in the DFT code, 2 runs (5 to 6 atoms): 227 to 1,450 s each on 16 vCPUs (AMD EPYC).", "CCSD(T) in a triple-zeta basis, and MP2 in a quadruple-zeta one, in the DFT code (1 atoms): 4 s on 4 vCPUs (AMD EPYC).", "PBE0-D3(BJ) single points of the two unrelaxed fragments, in the DFT code (5 atoms): 20 s on 4 vCPUs (AMD EPYC)."]}